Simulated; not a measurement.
{"formula": "CdSb2O6", "space_group": "P-31m", "property": "electric field gradients and quadrupole couplings", "method": {"name": "r²SCAN", "program": "dft", "known_error": "In our tests on 74 crystals, 83 quadrupole couplings of various elements lay typically 10% from the measured ones, and within 25% four times in five, though small ones can be far off."}, "notes": ["The gradients are for atoms at rest. Vzz is the tensor's principal value of largest size. A coupling is the size of eQVzz/h, for the isotope's tabulated quadrupole moment Q (Stone, IAEA, INDC(NDS)-0833, 2021).", "Spin–orbit coupling is left out, which can move the gradients at and beside Sb. In our tests it moved some heavy elements' by next to nothing, and Bi's in Bi₂Se₃ by over half.", "The remaining notes are on the crystal's structure and ground state.", "The gap of an oxide of Zn, Cd, In or tetravalent Sn in r²SCAN is often half the real one."], "values": {"sites": {"Cd": {"Vzz_1e21_V_per_m2": -0.77, "asymmetry": 0.0}, "Sb": {"Vzz_1e21_V_per_m2": 5.61, "asymmetry": 0.0, "Vzz_axis": "along c", "isotope": "121Sb", "quadrupole_coupling_size_MHz": 73.6, "highest_NQR_line_MHz": 22.1}, "O": {"Vzz_1e21_V_per_m2": -10.5, "asymmetry": 0.47, "isotope": "17O", "quadrupole_coupling_size_MHz": 6.48, "highest_NQR_line_MHz": 1.87}}}, "structure": {"cell": {"a": 5.26, "c": 4.827}, "sites": [["Cd", "1a", 0, 0, 0], ["Sb", "2d", "1/3", "2/3", 0.5], ["O", "6k", 0.3657, 0, 0.2764]], "relaxed_in": "r²SCAN", "starting_structure": "a calculated one from the Materials Project"}, "ground_state": {"method": "r²SCAN", "program": "dft", "energy_above_hull_meV_per_atom": 0, "magnetic_order": "none"}, "notes_on_the_results": {"notes": ["By Löwdin's projections, Sb's p orbital along the axis of Vzz holds 0.58 electrons, and the two across it 0.59 each on average. These counts move charge from anions to cations, so they compare only between sites with like neighbours, and to about 0.03 electron. In our tests an imbalance of under 0.2 electron followed the gradient poorly."]}, "run_times": {"this_property": ["r²SCAN single point with electric field gradients (9 atoms, 392 k-points): 10 s on 4 vCPUs (AMD EPYC).", "r²SCAN single point (9 atoms, 392 k-points): 10 s on 4 vCPUs (AMD EPYC).", "Together these used 80 vCPU-seconds."]}}